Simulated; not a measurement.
{"formula": "Pd6Au5Zn", "space_group": "Cmmm", "property": "electric field gradients and quadrupole couplings", "method": {"name": "r²SCAN", "program": "our DFT code", "known_error": "These runs use's own PAW data, which differ from the ground state's."}, "notes": ["The gradients are for atoms at rest. Vzz is the tensor's principal value of largest size. A coupling is the size of eQVzz/h, for the isotope's tabulated quadrupole moment Q (Stone, IAEA, INDC(NDS)-0833, 2021). A site's number counts its element's sites in the structure's order.", "Spin–orbit coupling is left out, which can move the gradients at and beside Au. In our tests it moved some heavy elements' by next to nothing, and Bi's in Bi₂Se₃ by over half."], "caution": "Some of these results are doubtful; see the notes after them.", "values": {"sites": {"Pd1": {"Vzz_1e21_V_per_m2": -1.84, "asymmetry": 0.56, "isotope": "105Pd", "quadrupole_coupling_size_MHz": 29.4, "highest_NQR_line_MHz": 8.37}, "Pd2": {"Vzz_1e21_V_per_m2": 1.54, "asymmetry": 0.13, "isotope": "105Pd", "quadrupole_coupling_size_MHz": 24.6, "highest_NQR_line_MHz": 7.35}, "Au1": {"Vzz_1e21_V_per_m2": -2.34, "asymmetry": 0.72, "Vzz_axis": "along b", "isotope": "197Au", "quadrupole_coupling_size_MHz": 31.0, "highest_NQR_line_MHz": 16.8}, "Au2": {"Vzz_1e21_V_per_m2": -1.13, "asymmetry": 0.89, "Vzz_axis": "along a", "isotope": "197Au", "quadrupole_coupling_size_MHz": 14.9, "highest_NQR_line_MHz": 8.4}, "Au3": {"Vzz_1e21_V_per_m2": 0.94, "asymmetry": 0.02, "Vzz_axis": "along c", "isotope": "197Au", "quadrupole_coupling_size_MHz": 12.5, "highest_NQR_line_MHz": 6.23}, "Zn": {"Vzz_1e21_V_per_m2": 0.18, "asymmetry": 0.7, "isotope": "67Zn", "quadrupole_coupling_size_MHz": 0.517, "highest_NQR_line_MHz": 0.144}}}, "structure": {"cell": {"a": 4.468, "b": 13.413, "c": 6.385}, "sites": [["Pd", "4k", 0, 0, 0.2659], ["Pd", "8n", 0, 0.3395, 0.256], ["Au", "2b", 0.5, 0, 0], ["Au", "4i", 0, 0.1669, 0], ["Au", "4j", 0, 0.1707, 0.5], ["Zn", "2c", 0.5, 0, 0.5]], "relaxed_in": "r²SCAN", "starting_structure": "a calculated one from the Alexandria database"}, "ground_state": {"method": "r²SCAN", "program": "our DFT code", "energy_above_hull_meV_per_atom": 18, "magnetic_order": "none"}, "notes_on_the_results": {"notes": ["At Au1, a coarser mesh of k-points changes the gradient by 9%.", "At Au2, a coarser mesh of k-points changes the gradient by 22%.", "At Au3, a coarser mesh of k-points changes the gradient by 22%.", "By Löwdin's projections in our DFT code, Au1's d orbitals hold 9.76 electrons, and dxy + dx²−y² − (dxz + dyz)/2 − dz² is +0.01, with z along the axis of Vzz; Au2's d orbitals hold 9.76 electrons, and dxy + dx²−y² − (dxz + dyz)/2 − dz² is +0.01, with z along the axis of Vzz; Au3's d orbitals hold 9.74 electrons, and dxy + dx²−y² − (dxz + dyz)/2 − dz² is −0.01, with z along the axis of Vzz. These counts move charge from anions to cations, so they compare only between sites with like neighbours, and to about 0.03 electron. A positive imbalance makes Vzz more positive, but uneven p orbitals, which aren't counted, often outweigh it.", "The gradient at Pd1 and Pd2 is what is left of large parts that cancel. In our repeats of gradients over 0.3 × 10²¹ V/m² that passed our other checks, our DFT code's and VASP's sizes differed by over a quarter at 3 of 36 sites of Pd.", "The gradient at Au1, Au2 and Au3 is less sure than the known error says. Those of linear gold(I) were 11 to 38% too small, and those of square-planar gold(III) up to 1.9 mm/s off, most of all where the measured one is near zero.", "At Pd1, Pd2 and Zn, a coarser mesh of k-points may change the gradient by up to a quarter, or by 0.04 × 10²¹ V/m² where it is small.", "Where the asymmetry is near 1, Vzz's sign and axis say little."]}, "run_times": {"this_property": ["Our DFT code, r²SCAN single point with electric field gradients (12 atoms, 960 k-points): 50 s on 4 vCPUs (Intel Xeon).", "Our DFT code, r²SCAN single point with electric field gradients on a coarser k-mesh as a check (12 atoms, 480 k-points): 34 s on 4 vCPUs (Intel Xeon).", "Our DFT code, r²SCAN single point (12 atoms, 480 k-points): 15 s on 16 vCPUs (AMD EPYC).", "Together these used 9.6 vCPU-minutes."]}}